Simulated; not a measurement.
{"formula": "Ba3InGa", "space_group": "Cmcm", "property": "a calculation that gave no result", "of": {"calculation": "a calculation of field gradients", "settings": {"element": "Ga", "spin_orbit": false}}, "method": {"name": "a calculation of field gradients, for the crystal as relaxed in r²SCAN+rVV10", "program": "dft"}, "caution": "The crystal's structure or ground state is in some doubt; see the notes after the results.", "structure": {"cell": {"a": 5.928, "b": 23.748, "c": 5.909}, "sites": [["Ba", "4c", 0, 0.0811, 0.25], ["Ba", "4c", 0, 0.2501, 0.25], ["Ba", "4c", 0, 0.4192, 0.25], ["In", "4c", 0, 0.6634, 0.25], ["Ga", "4c", 0, 0.8377, 0.25]], "relaxed_in": "r²SCAN+rVV10", "starting_structure": "a calculated one from the Alexandria database"}, "ground_state": {"method": "r²SCAN+rVV10", "program": "dft", "energy_above_hull_meV_per_atom": 78, "magnetic_order": "antiferromagnetic"}, "notes_on_the_results": {"notes": ["The electrons settled in another state when they were calculated again.", "The remaining notes are on the crystal's structure and ground state.", "DFT often gives a metal weak moments that the real one lacks, so this one's may not be real."]}, "run_times": {"this_calculation": ["r²SCAN+rVV10 single point with electric field gradients, 2 runs (20 atoms, 224 k-points, spin-polarised): 3.3 to 7.1 min each on 16 vCPUs (AMD EPYC)."]}}